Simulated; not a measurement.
{"formula": "LiCdInSe3", "space_group": "Cm", "property": "effective masses", "method": {"name": "r²SCAN+rVV10 without spin–orbit coupling or phonons, as the bare bands' conductivity masses, averaged over each edge's carriers at 300 K", "program": "The DFT code and BoltzTraP2 26.3.1", "known_error": "In our tests against HSE06 with spin–orbit coupling, r²SCAN's mean masses were 8% off for the electrons of 12 semiconductors and 13% off for the holes of nine, which were mostly too light."}, "notes": ["A carrier's mass is the harmonic mean over directions.", "The distance to the next band is the least at one k-point, among the states within 0.1 eV of the edge.", "Spin–orbit coupling on its heavy atoms can change the masses markedly.", "The remaining notes are on the crystal's structure and ground state.", "The gap in r²SCAN+rVV10 is typically 20 to 30% too narrow, by our tests."], "values": {"electron_mass_mₑ": 0.18, "electron_masses_by_direction_mₑ": {"along b": 0.16, "at 19° from c": 0.18, "at 19° from the normal to the bc plane": 0.21}, "electron_density_of_states_mass_mₑ": 0.18, "effective_density_of_conduction_states_at_300_K_per_cm3": 1.9e+18, "conduction_bottom_at": "Γ", "distance_to_the_next_conduction_band_eV": 2.15, "hole_mass_mₑ": 0.79, "hole_masses_by_direction_mₑ": {"along b": 0.36, "along c": 1.1, "normal to the bc plane": 10}, "hole_density_of_states_mass_mₑ": 1.5, "effective_density_of_valence_states_at_300_K_per_cm3": 4.4e+19, "valence_top_at": "Γ", "distance_to_the_next_valence_band_eV": 0.06}, "structure": {"cell": {"a": 14.008, "b": 4.215, "c": 5.971, "beta": 115.11}, "sites": [["Li", "2a", 0, 0, 0], ["Cd", "2a", 0.3386, 0, 0.3228], ["In", "2a", 0.6633, 0, 0.6369], ["Se", "2a", 0.1614, 0, 0.9007], ["Se", "2a", 0.5026, 0, 0.2223], ["Se", "2a", 0.8381, 0, 0.5898]], "relaxed_in": "r²SCAN+rVV10", "starting_structure": "a calculated one, made by putting other elements into a structure from the Materials Project or the Crystallography Open Database and relaxing it with the learned potential PET-OMat"}, "ground_state": {"method": "r²SCAN+rVV10", "program": "dft", "energy_above_hull_meV_per_atom": 9, "magnetic_order": "none"}, "run_times": {"this_property": ["r²SCAN+rVV10 single point with band energies, 2 runs (6 atoms, 64 k-points): 10 s (bands at 1 k-point) and 19 s (bands at 94 k-points) on 4 vCPUs (Intel Xeon).", "r²SCAN+rVV10 single point with band energies, 4 runs (6 atoms, 64 k-points): from 8 s (bands at 320 k-points) to 16 s (bands at 264 k-points) on 16 vCPUs, summing to 50 s.", "BoltzTraP2, band interpolation and Boltzmann transport (6 atoms, 4 bands, 611 irreducible k-points): 9 s on 4 vCPUs (AMD EPYC).", "Together these used 16 vCPU-minutes."]}}